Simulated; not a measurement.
{"formula": "K3NaVCl6", "space_group": "R-3c", "property": "effective masses", "method": {"name": "r²SCAN+U+rVV10 without spin–orbit coupling or phonons, as the bare bands' conductivity masses, averaged over each edge's carriers at 300 K", "program": "The DFT code and BoltzTraP2 26.3.1"}, "notes": ["A carrier's mass is the harmonic mean over directions.", "The distance to the next band is the least at one k-point, among the states within 0.1 eV of the edge.", "The moments are held in their order, which a real crystal may have lost at 300 K. Another order, even of nearly the same energy, can halve or double a heavy mass.", "Values are capped at 50 mₑ. A heavier mass is only rough, and the interpolation's noise can make it far too light.", "These masses can depend strongly on the U, and with the same U two codes differed by a quarter in one of our tests. Real carriers in such a crystal may hop as small polarons, which are left out.", "Coordinates of k are in the reciprocal axes of the conventional cell.", "The remaining notes are on the crystal's structure and ground state.", "In our tests on five chlorides and bromides, the gap in r²SCAN with a U was up to 1.5 eV too narrow.", "r²SCAN+U+rVV10 can choose the wrong magnetic order, or give one to a crystal that really has none."], "caution": "Some of these results are doubtful; see the notes after them.", "structure": {"cell": {"a": 11.872, "c": 13.723}, "sites": [["K", "18e", 0.3786, 0, 0.25], ["Na", "6a", 0, 0, 0.25], ["V", "6b", 0, 0, 0], ["Cl", "36f", 0.028, 0.1819, 0.391]], "relaxed_in": "r²SCAN+U+rVV10 (U = 1 eV on V)", "starting_structure": "a guess, made by putting other elements into another crystal's structure, and relaxing or resizing it with learned potentials"}, "values": {"electron_mass_mₑ": 16, "electron_masses_by_direction_mₑ": {"in the ab plane": 16, "along c": 17}, "electron_density_of_states_mass_mₑ": 17, "effective_density_of_conduction_states_at_300_K_per_cm3": 1.8e+21, "conduction_bottom_at": "Γ", "distance_to_the_next_conduction_band_of_its_spin_eV": 0.0, "hole_mass_mₑ": "over 50", "hole_masses_by_direction_mₑ": {"in the ab plane": "over 50", "along c": "over 50"}, "hole_density_of_states_mass_mₑ": 25, "effective_density_of_valence_states_at_300_K_per_cm3": 3.2e+21, "valence_top_at": "zone-boundary point k = (0.5, 0.5, 0)", "distance_to_the_next_valence_band_of_its_spin_eV": 0.0}, "ground_state": {"method": "r²SCAN+U+rVV10", "program": "dft", "energy_above_hull_meV_per_atom": 0, "magnetic_order": "antiferromagnetic"}, "notes_on_the_results": {"notes": ["Two bands of one spin meet at the conduction bottom, to within 5 meV.", "Holes, whose edge lies at the zone-boundary point k = (0.5, 0.5, 0): 61 mₑ in the ab plane and 67 along c, with a harmonic mean of 63. Their density-of-states mass, with all bands and valleys, is 25.2 mₑ. At the edge's own wavevector, the next band of its spin lies 0.05 eV lower. Among the states within 0.1 eV of the edge, that vertical distance falls to zero."], "on_the_method": {"known_error": "We have no test on magnets or on bands as narrow as its electrons' and holes', whose masses depend strongly on the functional and the U, and whose real carriers often hop as small polarons."}}, "run_times": {"this_property": ["r²SCAN+U+rVV10 single point with band energies, 5 runs (22 atoms, 108 k-points, spin-polarised): from 14 s (bands at 20 k-points) to 2.9 min (bands at 320 k-points) on 16 vCPUs, summing to 5.3 min.", "BoltzTraP2, band interpolation and Boltzmann transport (22 atoms, 12 bands, 163 irreducible k-points): 3 s on 4 vCPUs (AMD EPYC).", "Together these used 85 vCPU-minutes."]}}